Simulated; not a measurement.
{"formula": "K2Nd(NO3)5·2H2O", "space_group": "Fdd2", "property": "surface energy and band edges", "of": {"face": "(0 0 1)", "terminations": ["2 O (out of O2H2), with 2 N (out of N2H2) at 1.06 Å, half a plane of O at 1.41 Å, 2 O (out of 3 O) at 1.83 Å and 2 O at 2.96 Å beneath it as cut", "O (out of 3 O), with 2 O at 0.15 Å, half a plane of O at 0.34 Å, 2 N at 0.53 Å, 2 H (out of N2H2) at 0.77 Å, 2 O at 0.99 Å, 2 O at 1.11 Å, NdN at 1.25 Å, 2 K at 1.45 Å, 2 H (out of O2H2) at 1.78 Å and 2 O at 1.89 Å beneath it as cut"]}, "method": {"name": "r²SCAN on a slab", "program": "our DFT code"}, "notes": ["The cut isn't flat, but goes round some atoms.", "The cut breaks 10.1 K–O (2.73 to 3.34 Å) and 1.7 Nd–O (2.66 Å) bonds per nm², besides 3.4 H···O (1.87 to 1.88 Å) hydrogen bonds, for the two new faces together.", "The slab's two sides differ, so its energy and stress are their means, and any pair of numbers is in the order of the terminations.", "The slab is bare and stoichiometric. A learned potential (PET-OMat) chose its cut.", "The remaining notes are on the crystal's structure and ground state.", "Nd is calculated as trivalent, with its 4f electrons held in the core, so their moment and levels are left out. Its PAW file is pslibrary's, regenerated with an added f projector that was set by agreement with VASP.", "The gap in r²SCAN is usually too narrow, but the 4f levels that are left out, above all Pr's and Tb's, can really lie inside a wide gap, and make the real one narrower still."], "caution": "Some of these results are doubtful; see the notes after them.", "structure": {"cell": {"a": 11.202, "b": 21.241, "c": 12.25}, "sites": [["K", "16b", 0.057, 0.1019, 0], ["Nd", "8a", 0, 0, 0.5156], ["N", "8a", 0, 0, 0.7678], ["N", "16b", 0.0106, 0.24, 0.3253], ["N", "16b", 0.0571, 0.0742, 0.3084], ["H", "16b", 0.0364, 0.3543, 0.9734], ["H", "16b", 0.0651, 0.141, 0.5558], ["O", "8a", 0, 0, 0.8685], ["O", "16b", 0.012, 0.3777, 0.0379], ["O", "16b", 0.0294, 0.2114, 0.7775], ["O", "16b", 0.0437, 0.4549, 0.2141], ["O", "16b", 0.0487, 0.4394, 0.8373], ["O", "16b", 0.0667, 0.2999, 0.8566], ["O", "16b", 0.0772, 0.1019, 0.2222], ["O", "16b", 0.1172, 0.232, 0.3407], ["O", "16b", 0.1101, 0.3085, 0.6219]], "relaxed_in": "r²SCAN", "starting_structure": "a calculated one from the Materials Project", "slab": {"atoms": 174, "thickness_A": 18.4, "surface_cell": {"a": 11.2, "b": 12.01, "gamma": 117.8}}}, "values": {"mean_surface_energy_J_per_m2": null, "ionisation_energy_eV": null, "electron_affinity_eV": null}, "ground_state": {"method": "r²SCAN", "program": "our DFT code", "energy_above_hull_meV_per_atom": 0, "magnetic_order_without_4f_moments": "none"}, "notes_on_the_results": {"notes": ["As cut, the slab has an electric field inside, from a polar cut or from charge that passes between its sides, and it wasn't relaxed. Another termination of this face needn't have one. Such a field tilts a slab's levels, and makes its energy depend on its thickness. So its figures are unreliable, and none is given as a value."], "on_the_method": {"known_error": "None applies, since it gives no value."}}, "run_times": {"this_property": ["The learned potential PET-OMat, first guess at the structure, which DFT may not use (58 atoms): 28 s on 4 vCPUs (Intel Xeon).", "The learned potential PET-OMat, screening and relaxations of candidate slabs, 5 runs: from 4.3 min (at most 128 atoms, 1 face) to 16 min (at most 200 atoms, 6 faces) on 16 vCPUs (AMD EPYC), summing to 47 min.", "Our DFT code, r²SCAN relaxation in a fixed cell, 4 runs (4 k-points, cell with vacuum): from 28 s (58 atoms, 6 steps) to 3.9 min (290 atoms, 7 steps) on 16 vCPUs (AMD EPYC), summing to 7.4 min.", "Our DFT code, r²SCAN single point, 17 runs: from 15 s (58 atoms, 4 k-points, cell with vacuum) to 9.2 min (174 atoms, 35 k-points, cell with vacuum) on 16 vCPUs (AMD EPYC), summing to 38 min.", "Our DFT code, r²SCAN single point (58 atoms, 16 k-points): 19 s on 4 vCPUs (AMD EPYC).", "Our DFT code, r²SCAN single point with band energies, 2 runs (cell with vacuum): 2.3 min (116 atoms, 9 k-points, bands at 20 k-points) and 6.3 min (290 atoms, 4 k-points, bands at 12 k-points) on 16 vCPUs (AMD EPYC).", "Our DFT code, r²SCAN single point with band energies, 2 runs (58 atoms, bands at 1 k-point): 34 s (9 k-points) and 39 s (12 k-points) on 4 vCPUs (AMD EPYC).", "Our DFT code, HSE06 single point with band energies (58 atoms, 9 k-points, bands at 1 k-point): 3.5 min on 16 vCPUs (AMD EPYC).", "Our DFT code, HSE06 single point (174 atoms, 1 k-point, cell with vacuum): 32 min on 32 vCPUs (AMD EPYC).", "Our DFT code, HSE06 single point (58 atoms, 4 k-points, cell with vacuum): 13 min on 16 vCPUs (AMD EPYC).", "Together these used 48 vCPU-hours.", "These runs were for 5 cuts of its faces together."]}}